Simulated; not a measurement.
{"formula": "Bi6IrO12", "space_group": "R-3", "property": "Bader charges", "method": {"name": "r²SCAN, with Bader's analysis of the density", "program": "our DFT code", "known_error": "In our tests on over 100 crystals, our DFT code's and VASP's mean charges of an element differed by 0.01 e in the median, and by about 0.3 e at most, in perchlorates, where our DFT code's match a calculation with all the electrons."}, "notes": ["Sites are numbered by element in the order of the structure's list, and are given only where an element's atoms differ by 0.05 e or more.", "A Bader charge is not an oxidation state: in a salt it's usually smaller, and in an alloy it also counts how the atoms share the space.", "Our own script averages the atoms' charges, and gives any maximum of the density on a bond between two like atoms of a non-metal or metalloid to those atoms.", "The values leave out spin–orbit coupling.", "The remaining notes are on the crystal's structure and ground state.", "The ground state's band edges weren't searched for again with spin–orbit coupling, so its gap with that may be too wide. The ground state's two gaps alone don't show whether spin–orbit coupling has inverted the bands.", "With spin–orbit coupling a gap in r²SCAN is usually too narrow, unless the bands are inverted, so it needn't be nearer the real one than the gap without.", "The magnetic orders were compared without spin–orbit coupling, which is strong on Ir, and can change which is lowest.", "r²SCAN can choose the wrong magnetic order, or give one to a crystal that really has none."], "caution": "The crystal's structure or ground state is in some doubt; see the notes after the results.", "structure": {"cell": {"a": 10.344, "c": 9.329}, "sites": [["Bi", "18f", 0.0484, 0.2416, 0.6583], ["Ir", "3a", 0, 0, 0], ["O", "18f", 0.0399, 0.2027, 0.3888], ["O", "18f", 0.0452, 0.1748, 0.8856]], "relaxed_in": "r²SCAN", "starting_structure": "a calculated one from the Alexandria database"}, "values": {"mean_charges_e": {"Bi": 1.97, "Ir": 2.24, "O": -1.17}, "charges_of_unlike_sites_e": {"O1": -1.26, "O2": -1.09}, "mean_basin_volumes_Å3": {"Bi": 18.5, "Ir": 11.1, "O": 13.8}}, "ground_state": {"method": "r²SCAN", "program": "our DFT code", "energy_above_hull_meV_per_atom": 17, "magnetic_order": "antiferromagnetic"}, "notes_on_the_results": {"notes": ["The remaining notes are on the crystal's structure and ground state.", "Without a U, the gap in r²SCAN of a compound with moments on an open d shell can be several times too narrow."]}, "run_times": {"this_property": ["Our DFT code, r²SCAN single point with Bader charges (38 atoms, 81 k-points, spin-polarised): 30 s on 16 vCPUs (AMD EPYC)."]}}